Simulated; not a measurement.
{"material": "amorphous Al₅₀Hf₃₉Sc₁₁ oxynitride with 47% N", "nominal_atomic_percent": {"Al": 21.08, "Hf": 16.44, "N": 27.19, "O": 30.66, "Sc": 4.64}, "how_its_cells_were_made": "The learned potential PET-MAD-S 1.6 cooled 6 melts of about 101 atoms (starting temperature 4200 to 4500 K) at 91 to 98 K/ps, with its pressure corrected to DFT's, to 45% of their starting temperature, and then to 300 K in a few ps. VASP, in r²SCAN+rVV10 without spin, then relaxed each glass's atoms and volume at 0 K. Springs kept the hot anions from pairing. So fast a quench leaves more disorder than a real glass has, and the composition may really crystallise or unmix.", "cell": "Number 4 of 6. One cell's values scatter about the glass's.", "atoms_in_the_cell": {"Al": 21, "Hf": 17, "N": 28, "O": 31, "Sc": 5}, "structure": {"method": "A learned potential's quench, last relaxed in r²SCAN+rVV10 by our DFT code.", "cubic_cell_side_angstrom": 10.772, "positions_angstrom": {"Al": [[5.78, 10.58, 4.64], [0.76, 3.48, 3.99], [6.56, 6.18, 2.59], [9.63, 3.78, 6.43], [8.44, 0.45, 2.77], [5.98, 4.47, 9.19], [10.28, 6.29, 4.46], [3.6, 8.34, 5.54], [0.25, 9.62, 8.0], [2.11, 5.59, 5.81], [4.02, 2.54, 7.97], [7.67, 4.85, 4.79], [1.72, 4.19, 8.95], [4.83, 10.3, 7.66], [3.67, 4.81, 3.19], [3.91, 3.17, 0.34], [8.04, 6.61, 10.4], [1.02, 1.63, 6.47], [9.81, 7.17, 1.82], [4.86, 5.22, 6.32], [4.52, 9.11, 10.26]], "Hf": [[4.34, 6.15, 0.63], [7.22, 6.35, 7.46], [9.03, 3.76, 1.79], [8.13, 9.4, 8.05], [7.03, 1.55, 10.28], [6.84, 2.02, 7.09], [6.9, 8.81, 1.58], [9.9, 1.45, 9.05], [1.28, 5.27, 1.32], [8.23, 8.42, 4.82], [9.74, 9.99, 0.49], [1.86, 8.25, 10.51], [10.39, 7.1, 7.49], [0.94, 1.33, 1.85], [2.25, 1.03, 9.71], [0.69, 9.18, 3.08], [3.78, 8.05, 2.83]], "N": [[7.63, 5.17, 9.2], [7.45, 4.63, 2.99], [4.87, 9.12, 1.37], [0.36, 0.87, 10.75], [9.75, 8.99, 6.72], [3.11, 4.43, 1.45], [3.79, 7.46, 9.92], [9.34, 5.59, 0.7], [3.08, 3.08, 9.46], [5.28, 5.78, 8.03], [10.23, 0.03, 2.59], [9.75, 10.08, 9.24], [0.27, 3.28, 2.21], [4.74, 6.26, 2.77], [5.87, 2.66, 8.74], [8.66, 2.72, 10.65], [3.65, 6.54, 5.83], [8.53, 7.51, 8.75], [2.31, 4.38, 4.41], [5.77, 0.47, 6.35], [9.9, 8.0, 3.69], [7.75, 10.7, 1.06], [7.16, 7.77, 3.24], [2.92, 10.03, 10.48], [7.92, 0.96, 8.45], [2.49, 7.08, 1.51], [1.11, 8.04, 8.53], [0.3, 8.5, 1.16]], "O": [[4.75, 3.55, 3.76], [1.01, 0.46, 7.87], [5.2, 4.44, 10.77], [8.7, 6.3, 5.41], [10.16, 2.17, 6.85], [1.07, 5.38, 10.12], [9.84, 5.07, 7.61], [8.08, 2.14, 2.85], [5.37, 1.99, 0.88], [2.8, 1.75, 0.91], [2.27, 10.59, 2.6], [4.71, 3.42, 6.45], [7.07, 8.29, 6.59], [1.26, 1.87, 4.68], [8.61, 8.11, 0.69], [7.91, 3.53, 6.03], [2.13, 5.22, 7.58], [10.22, 4.3, 4.85], [5.77, 9.69, 9.11], [5.11, 0.94, 3.43], [6.49, 6.77, 0.74], [3.81, 0.78, 8.34], [6.35, 5.61, 5.58], [0.65, 6.56, 5.76], [4.78, 9.13, 4.46], [2.52, 2.42, 6.82], [3.79, 8.95, 7.15], [7.54, 10.34, 4.09], [0.3, 3.13, 9.05], [0.03, 5.89, 2.82], [2.29, 8.46, 4.28]], "Sc": [[6.11, 2.63, 2.72], [3.42, 2.6, 5.01], [3.41, 6.96, 7.99], [9.57, 4.52, 9.65], [3.99, 0.3, 1.71]]}}, "density": {"method": "The volume that VASP's r²SCAN+rVV10 gave after the learned potential's quench.", "known_error": "It was 4% from the measured density (root mean square) in 45 oxide glasses and dense films.", "g_per_cm3": 6.26}, "thermal_conductivity": {"method": "Calculated by the harmonic theory of Allen and Feldman, in r²SCAN+rVV10 without spin, by our plane-wave PAW DFT code. That relaxed the cell's atoms again at its volume, to 0.003 eV/Å, and found its force constants by perturbation theory, at 500 eV and Γ. They were interpolated to 4×4×4 wavevectors, with the long-ranged forces of the Born charges. A mode's diffusivity sums its couplings to the others by the heat flux, and we gave that sum's delta function a Gaussian's standard deviation of 1.3 meV, which is four spacings of the lower half of the modes. The modes have Bose–Einstein statistics, and the structure is frozen at every temperature. Anharmonicity, the long free paths of sound waves, any electrons' heat and a film's interfaces are left out.", "known_error": "It usually reads low, and it failed its check on films. For about 55 bulk oxide glasses at room temperature, it gave a median 0.8 of the measured value, and 0.65 to 1.1 for eight in ten. About a quarter of those were measured as diffusivities, which we multiplied by our own heat capacities. For 19 oxide and nitride films the median was 0.8 too, but that range was 0.5 to 1.6, and it predicted the changes between one laboratory's films no better than assuming none. In–Zn and In–Ga–Zn oxides read 0.45 to 0.75, and no oxide of Hf or Zr could be checked. Other temperatures are nearly unchecked, and the cold values can be much lower still, as Si₃N₄'s was at 100 K.", "at_300_k_w_per_m_k": 0.828, "along_x_y_and_z_at_300_k_w_per_m_k": [0.868, 0.821, 0.795], "by_temperature_w_per_m_k": {"100 K": 0.345, "150 K": 0.51, "200 K": 0.646, "250 K": 0.75, "300 K": 0.828, "400 K": 0.929, "500 K": 0.987, "600 K": 1.02}}, "dielectric_response": {"method": "Perturbation theory in r²SCAN+rVV10 by our DFT code, on a shifted 2×2×2 mesh, with the ions' part from the harmonic modes at Γ. One soft mode can dominate that part in a cell.", "known_error": "These weren't themselves checked against measurements. In 356 oxide cells both constants were a median 2% above those of a method in VASP, whose static constant erred by about 25% against measured oxides. That one was 1.6 to 1.8 times too high for five of nine films with much La or Zr, and only 0.4 to 0.6 of the four highest measured constants, those of Nb₂O₅, SrTa₂O₆, LaLuO₃ and a bismuth borate.", "electronic_dielectric_constant": 4.7, "static_dielectric_constant": 14.9, "mean_born_charges_e": {"Al": 2.79, "Hf": 4.34, "N": -2.81, "O": -2.33, "Sc": 3.67}}, "run_times": ["r²SCAN+rVV10 relaxation, perturbation theory with a field and Allen–Feldman sums in our DFT code (102 atoms): 622 s on 16 vCPUs (AMD EPYC)."]}